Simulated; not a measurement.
{"formula": "NiAuF", "space_group": "Cmc2_1", "property": "Mössbauer parameters", "of": {"nucleus": "197Au"}, "method": {"name": "r²SCAN", "program": "dft", "known_error": "Those of linear gold(I) were 11 to 38% too small, and those of square-planar gold(III) up to 1.9 mm/s off, most of all where the measured one is near zero. These runs use the DFT code's usual PAW data, as the ground state did."}, "notes": ["The hyperfine field rests on the calculated magnetic order, leaves out its orbital and dipolar parts, which can be as large, and isn't given as a value. It has hardly been tested at this nucleus, and may be several times off.", "Spin–orbit coupling is left out, which can move the gradients at and beside Au. In our tests it moved some heavy elements' by next to nothing, and Bi's in Bi₂Se₃ by over half.", "The gradients are those of the magnetic state, whose order, uneven filling of the orbitals or slight distortion can give a site a gradient or an asymmetry that the structure's symmetry forbids.", "The line was fitted to shifts from −1.47 to +2.45 mm/s, so one outside that range may be further off.", "The remaining notes are on the crystal's structure and ground state.", "Without a U, r²SCAN can turn an insulating oxide or halide with moments into a metal.", "r²SCAN can give a metal moments that are too large, or that the real one lacks, and can choose the wrong order."], "values": {"sites": {"Au": {"isomer_shift_mm_per_s": null, "quadrupole_splitting_mm_per_s": 3.73, "Vzz_1e21_V_per_m2": 34.1, "asymmetry": 0.45, "Vzz_axis": "at 72° to its shortest bond (to Ni)", "contact_hyperfine_field_T": null}}}, "structure": {"cell": {"a": 2.806, "b": 12.073, "c": 5.212}, "sites": [["Ni", "4a", 0, 0.1529, 0], ["Au", "4a", 0, 0.4777, 0.2005], ["F", "4a", 0, 0.2644, 0.7041]], "relaxed_in": "r²SCAN", "starting_structure": "a calculated one from the Alexandria database"}, "ground_state": {"method": "r²SCAN", "program": "dft", "energy_above_hull_meV_per_atom": 277, "magnetic_order": "antiferromagnetic"}, "notes_on_the_results": {"notes": ["The parameters are for atoms at rest. Velocities are for the γ ray of 77.3 keV. The splitting has the sign of eQVzz, for the ground level's tabulated quadrupole moment Q of +547 mb (Stone, IAEA, INDC(NDS)-0833, 2021).", "At Au the isomer shift comes out as +2.62 mm/s.", "At Au the calculation gives a contact hyperfine field of size 28.2 T.", "By Löwdin's projections in the DFT code, Au's d orbitals hold 9.74 electrons, and dxy + dx²−y² − (dxz + dyz)/2 − dz² is −0.08, with z along the axis of Vzz. These counts move charge from anions to cations, so they compare only between sites with like neighbours, and to about 0.03 electron. A positive imbalance makes Vzz more positive, but uneven p orbitals, which aren't counted, often outweigh it.", "The isomer shift is against a source in Pt, from the density at the nucleus by a straight line that is fitted to the measured shifts of 12 sites. It misses those by nearly a fifth of their range, so the shift isn't given as a value."]}, "run_times": {"this_property": ["r²SCAN single point with electric field gradients (6 atoms, 4,800 k-points, spin-polarised): 4.0 min on 16 vCPUs (Intel Xeon).", "r²SCAN single point with electric field gradients on a coarser k-mesh as a check (6 atoms, 2,160 k-points, spin-polarised): 5.3 min on 4 vCPUs (Intel Xeon).", "r²SCAN single point (6 atoms, 960 k-points, spin-polarised): 59 s on 16 vCPUs (AMD EPYC).", "Together these used 1.7 vCPU-hours."]}}